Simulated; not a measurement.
{"formula": "CeSi", "space_group": "Pnma", "property": "relaxed structure and ground state", "method": {"name": "optB88-vdW", "program": "VASP 6.6.1", "in_general": "The crystal is relaxed with density functional theory in VASP, a plane-wave PAW code, using optB88-vdW, a nonlocal van der Waals functional, with spin. DFT starts from a learned potential's guess (PET-MAD or PET-OMat) where that lies near the starting structure, and from the starting structure too where the guess goes far. A few collinear magnetic orders are tried wherever a moment survives, and the relaxation keeps the starting symmetry unless such an order lowers it. All this is at 0 K, for perfectly ordered crystals, without zero-point energy, spin–orbit coupling or a Hubbard U. VASP gives the energies, forces and stresses, and our own optimiser moves the atoms and the cell, with the stress corrected for the finite cutoff.", "caveats": ["A partly filled f shell can have several states, which VASP didn't search, so this one may not be the lowest. We haven't tested this functional against measurements on such crystals."]}, "notes": ["Ce's 4f electrons are in the valence. Functionals often place such levels poorly, and we haven't tested optB88-vdW on them.", "A partly filled f shell can have several states, which VASP didn't search, so this one may not be the lowest. We haven't tested this functional against measurements on such crystals."], "caution": "Some of these results are doubtful; see the notes after them.", "values": {"volume_Å3_per_atom": 23.59, "density_g_per_cm3": 5.92, "formation_energy_eV_per_atom": -0.602, "band_gap_eV": 0.0, "magnetic_order": "ferromagnetic", "net_spin_moment_μB_per_formula_unit": 0.93, "largest_atomic_spin_moment_μB": 0.76}, "structure": {"cell": {"a": 8.227, "b": 3.899, "c": 5.884}, "sites": [["Ce", "4c", 0.1797, 0.25, 0.1134], ["Si", "4c", 0.0349, 0.25, 0.6224]], "relaxed_in": "optB88-vdW", "starting_structure": "a measured one from the Crystallography Open Database", "before_relaxation": {"space_group": "Pnma", "cell": {"a": 8.3, "b": 3.955, "c": 5.952}, "sites": [["Ce", "4c", 0.1794, 0.25, 0.113], ["Si", "4c", 0.0336, 0.25, 0.6205]]}}, "measured": ["Measured at an unlisted temperature: a = 8.300 Å, b = 3.955 Å and c = 5.952 Å (Schobinger-Papamantellos and Buschow, Journal of Magnetism and Magnetic Materials 130, 242, 1994; COD 1528027). The relaxed volume is 3.4% smaller. In the measured cell, the relaxed fractional coordinates put every atom within 0.02 Å of its measured place."], "notes_on_the_results": {"notes": ["Relaxed CeSi: space group Pnma, 8 atoms in the primitive cell, 23.59 Å³ per atom, 5.92 g/cm³", "Neighbours: Ce has 7 Si at 3.05 to 3.23 Å and 8 Ce (4 at 3.71, 2 at 3.78 and 2 at 3.90 Å). Si has 2 Si at 2.49 Å (103° apart) and 7 Ce at 3.05 to 3.23 Å.", "Formation energy: −0.602 eV per atom, from fcc Ce (space group Fm-3m) and Si (space group Fd-3m).", "Magnetism: undecided, since the lowest states are too close to rank with confidence. One has opposed spins and no net moment, and the results here are for another, which is ferromagnetic, with a net moment of 0.93 μB per formula unit (μ₀M = 0.230 T). The moments within atomic spheres, whose radii are about 0.4 of each atom's shortest bond and so grow with it, are Ce 0.76 μB.", "This is the lowest state found from 14 collinear starts. On the structure relaxed from parallel spins, rougher runs with fewer k-points give the states these energies in meV per Ce, by the share of Ce–Ce pairs that are opposed: parallel, 0; half at 3.71 Å, none at 3.78 Å and none at 3.90 Å, +4.5; half at 3.71 Å, half at 3.78 Å and none at 3.90 Å, +9.8; half at 3.71 Å, all at 3.78 Å and none at 3.90 Å, +10.5; all at 3.71 Å, none at 3.78 Å and none at 3.90 Å, +11.4. With each relaxed and with the full k-points, the best other state lies 4.1 meV per Ce higher. The list leaves out further states, from +12.4 up.", "Band gap (optB88-vdW): none, so it is a metal. The density of states at the Fermi level, averaged over about 0.1 eV, is 3.04 per eV per atom. Its spin polarisation is 62%, in favour of the majority spin."]}, "run_times": {"this_calculation": ["VASP, optB88-vdW single point, 12 runs (8 atoms): from 44 s (120 k-points, light settings) to 4.5 min (256 k-points, spin-polarised) on 16 vCPUs, summing to 28 min.", "VASP, optB88-vdW single point, 9 runs (16 atoms, spin-polarised): from 3.9 min (64 k-points, light settings) to 13 min (128 k-points) on 32 vCPUs, summing to 56 min.", "The learned potential PET-OMat, finite-difference Hessian to precondition DFT's relaxation, 2 runs: 8 s (8 atoms) and 11 s (16 atoms) on 4 vCPUs (Intel Xeon).", "VASP, optB88-vdW relaxation (8 atoms, 108 k-points, spin-polarised, 5 steps): 8.8 min on 16 vCPUs (Intel Xeon).", "VASP, optB88-vdW relaxation (16 atoms, 128 k-points, spin-polarised, 3 steps): 39 min on 32 vCPUs (AMD EPYC).", "VASP, optB88-vdW single point with band energies (8 atoms, 256 k-points, bands at 138 k-points, spin-polarised): 5.2 min on 16 vCPUs (Intel Xeon).", "Together these used 62 vCPU-hours."]}}